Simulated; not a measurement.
{"formula": "Hf5Sn3", "space_group": "P6_3/mcm", "property": "relaxed structure and ground state", "method": {"name": "optB88-vdW", "program": "VASP 6.6.1", "in_general": "The crystal is relaxed with density functional theory in VASP, a plane-wave PAW code, using optB88-vdW, a nonlocal van der Waals functional, with spin. DFT starts from a learned potential's guess (PET-MAD or PET-OMat) where that lies near the starting structure, and from the starting structure too where the guess goes far. A few collinear magnetic orders are tried wherever a moment survives, and the relaxation keeps the starting symmetry unless such an order lowers it. All this is at 0 K, for perfectly ordered crystals, without zero-point energy, spin–orbit coupling or a Hubbard U. VASP gives the energies, forces and stresses, and our own optimiser moves the atoms and the cell, with the stress corrected for the finite cutoff."}, "structure": {"cell": {"a": 8.417, "c": 5.709}, "sites": [["Hf", "4d", "1/3", "2/3", 0], ["Hf", "6g", 0.2444, 0, 0.25], ["Sn", "6g", 0.6078, 0, 0.25]], "relaxed_in": "optB88-vdW", "starting_structure": "a measured one from the Crystallography Open Database", "before_relaxation": {"space_group": "P6_3/mcm", "cell": {"a": 8.376, "c": 5.737}, "sites": [["Hf", "4d", "1/3", "2/3", 0], ["Hf", "6g", 0.24, 0, 0.25], ["Sn", "6g", 0.615, 0, 0.25]]}}, "values": {"volume_Å3_per_atom": 21.89, "density_g_per_cm3": 11.84, "formation_energy_eV_per_atom": -0.348, "band_gap_eV": 0.0, "magnetic_order": "none"}, "measured": ["Measured at an unlisted temperature: a = 8.376 Å and c = 5.737 Å (Monatshefte für Chemie 91, 1174, 1960; COD 1523285). The relaxed volume is 0.5% larger. In the measured cell, the relaxed fractional coordinates put every atom within 0.06 Å of its measured place."], "notes_on_the_results": {"notes": ["Relaxed Hf₅Sn₃: space group P6_3/mcm, 16 atoms in the primitive cell, 21.89 Å³ per atom, 11.84 g/cm³", "Neighbours: Hf1 has 8 Hf (2 at 2.85 and 6 at 3.55 Å) and 6 Sn at 2.96 Å. Hf2 has 5 Sn (2 at 2.89, 1 at 3.06 and 2 at 3.11 Å) and 10 Hf (4 at 3.52, 4 at 3.55 and 2 at 3.56 Å). Sn has 9 Hf at 2.89 to 3.11 Å and 2 Sn at 3.38 Å.", "Formation energy: −0.348 eV per atom, from hcp Hf (space group P6_3/mmc) and grey Sn (space group Fd-3m).", "Magnetism: no moments. No lower state came from starting with parallel spins.", "Band gap (optB88-vdW): none, so it is a metal. The density of states at the Fermi level, averaged over about 0.1 eV, is 0.53 per eV per atom."]}, "run_times": {"this_calculation": ["VASP, optB88-vdW single point, 4 runs (16 atoms): from 2.0 min (96 k-points, light settings) to 12 min (175 k-points) on 32 vCPUs, summing to 24 min.", "The learned potential PET-OMat, finite-difference Hessian to precondition DFT's relaxation (16 atoms): 9 s on 4 vCPUs (AMD EPYC).", "VASP, optB88-vdW relaxation (16 atoms, 80 k-points, 3 steps): 6.4 min on 32 vCPUs (AMD EPYC).", "VASP, optB88-vdW single point with band energies (16 atoms, 175 k-points, bands at 64 k-points): 9.3 min on 32 vCPUs (AMD EPYC).", "Together these used 21 vCPU-hours."]}}